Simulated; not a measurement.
{"formula": "Sb2SeS2", "space_group": "R-3m", "property": "point defect", "of": {"defect": "S vacancy"}, "method": {"name": "DD-RSH-CAM supercell at one k-point, with the atoms held where r²SCAN+rVV10 left them after a search in PBEsol, and corrected for its size", "program": "VASP 6.6.1, with our DFT code for the band gap and the permittivities, our DFT code for the step to the valence-band top, and pydefect 0.10.1 for the correction", "known_error": "Seven anion vacancies' levels were 0.2 eV from measured ones on average. Any check of this hybrid's levels against measurement, here or in the notes, used r²SCAN's step from the supercell's highest filled level to the valence-band top. None was repeated with the hybrid's own step, which is used here. That step is calculated in our DFT code, and is taken to be the same in VASP."}, "notes": ["Charges from +2 to 0 were calculated, in a supercell of 50 atoms whose images lie 10.4 Å apart. There, at one mean-value k-point, away from Γ, VASP relaxed seven defect structures with PBEsol, and then, with r²SCAN+rVV10, the best at each charge that the defect held. A relaxation stops, often at its first step in the second functional, once it is predicted to gain under 4 meV more in the first or 8 meV in the second, and that gain is counted. One that runs out of steps may have up to 50 meV left. The size correction (after Kumagai and Oba) uses a static permittivity of 13 to over 200 by axis.", "The remaining notes are on the crystal's structure and ground state.", "Without spin–orbit coupling, a narrow gap in r²SCAN+rVV10 of a compound of Sb, Te, Hg or Tl can be too wide as well as too narrow.", "With spin–orbit coupling a gap in r²SCAN+rVV10 is usually too narrow, so it needn't be nearer the real one than the gap without."], "caution": "Some of these results are doubtful; see the notes after them.", "values": {"host_band_gap_eV": 0.77, "stable_charges": [2, 0], "further_charges_may_be_stable": true, "transition_levels": [{"charges": "+2/0", "above_valence_band_eV": 0.72, "below_conduction_band_eV": 0.04}]}, "structure": {"cell": {"a": 3.938, "c": 28.288}, "sites": [["Sb", "6c", 0, 0, 0.4013], ["Se", "3a", 0, 0, 0], ["S", "6c", 0, 0, 0.2158]], "relaxed_in": "r²SCAN+rVV10", "starting_structure": "a calculated one from the Open Quantum Materials Database"}, "ground_state": {"method": "r²SCAN+rVV10", "program": "our DFT code", "energy_above_hull_meV_per_atom": 76, "magnetic_order": "none"}, "notes_on_the_results": {"notes": ["VASP then ran DD-RSH-CAM on three of the defect's structures and on the perfect cell, with the atoms held. Those are the states that were stable in r²SCAN or might become so, and the hybrid hasn't tested any other charge. The valence-band top is the perfect cell's highest level, moved by DD-RSH-CAM's own step from its k-point to the true top, and the gap of 0.8 eV is DD-RSH-CAM's by our DFT code. These values leave out spin–orbit coupling, which narrows the ground state's gap by 0.11 eV. The step from the perfect cell's highest filled level to the valence-band top is 0.17 eV, by two DD-RSH-CAM runs in our DFT code on r²SCAN+rVV10's structures: the perfect supercell at its one k-point, and the crystal's own cell on a k-mesh. Having only one k-point shifts that level, usually downwards through the exact exchange, and counting the step from it cancels that error. DD-RSH-CAM's share of exact exchange falls from 100% at short range to 6% at long range, which is the inverse of the crystal's electronic permittivity, and is half way between at 0.4 Å.", "As the Fermi level rises through the gap, the defect's charge goes from +2 to 0. (+2/0) lies 0.72 eV above the valence-band top and 0.04 eV below the conduction-band bottom. It takes more than one electron at once, but there the charge +1 lies 0.04 eV higher by a hydrogen-like estimate, so near that a negative U isn't shown. No negative state was found to be stable in the gap.", "Counting from the valence-band top, the study from r²SCAN+rVV10's energies, in HSE06's gap of 0.9 eV, has (+2/0) at 0.78 eV. That puts (+2/0) 0.10 eV below HSE06's conduction-band bottom.", "At a charge of +2, its 3 nearest Sb (at first 2.67 Å away) move about 0.1 Å outwards. At a charge of 0, its 3 nearest Sb (at first 2.67 Å away) move by 0.1 to 0.6 Å inwards.", "No run was made at a negative charge, since the search stops where PBEsol shows no level of the defect's own for more electrons, so such a state isn't ruled out."]}, "run_times": {"this_property": ["Our DFT code, r²SCAN DFPT permittivity and Born charges with their ground state (5 atoms, 392 k-points, further k-points of its own for the field's response): 21 s on 16 vCPUs (AMD EPYC).", "Our DFT code, RPA@r²SCAN dielectric matrix at one q-point with its ground state (5 atoms, 4 k-points, 1,137 empty bands, 150 eV screening cutoff): 11 s on 16 vCPUs (Intel Xeon).", "Our DFT code, DD-RSH-CAM single point (5 atoms, 121 k-points): 27 s on 16 vCPUs (Intel Xeon).", "Our DFT code, DD-RSH-CAM's screened stand-in single point with band energies (5 atoms, 121 k-points, bands at 5 k-points): 56 s on 16 vCPUs (Intel Xeon).", "Our DFT code, r²SCAN single point, 2 runs (5 atoms): 3 s (100 k-points) and 5 s (392 k-points) on 4 vCPUs (AMD EPYC).", "Our DFT code, r²SCAN single point with band energies, 4 runs (5 atoms): from 7 s (242 k-points, bands at 33 k-points) to 11 s (242 k-points, bands at 104 k-points) on 4 vCPUs, summing to 32 s.", "Our DFT code, HSE06 single point with band energies (5 atoms, 121 k-points, bands at 5 k-points): 53 s on 16 vCPUs (Intel Xeon).", "Our DFT code, r²SCAN DFPT Γ-point phonons, permittivity and Born charges with their ground state (5 atoms, 392 k-points, further k-points of its own for the field's response): 44 s on 16 vCPUs (Intel Xeon).", "Our DFT code, r²SCAN DFPT Γ-point phonons with their ground state (5 atoms, 1,350 k-points): 30 s on 16 vCPUs (Intel Xeon).", "pydefect, finite-size charge corrections, 8 runs: 2 to 4 s each on 4 vCPUs, summing to 22 s.", "Our DFT code, DD-RSH-CAM single point of the perfect supercell for the step to the valence-band top (50 atoms, 1 k-point): 26 s on 16 vCPUs (Intel Xeon).", "Our DFT code, DD-RSH-CAM single point with band edges for the step to the valence-band top (5 atoms, 192 k-points): 17 s on 16 vCPUs (Intel Xeon).", "Its runs, timed or not, include those on the perfect crystal, and the semilocal search for the defect's structures."]}}